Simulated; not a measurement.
{"formula": "Ca2YAgS4", "space_group": "P2/m", "property": "elastic stiffness", "method": {"name": "r²SCAN, from the stresses under strains of about 1% with the atoms relaxed, at 0 K", "program": "dft", "known_error": "In our tests of r²SCAN on semiconductors and insulators without moments, the bulk modulus was typically 6% from the measured one (167 crystals), and the shear modulus 4%, mostly too high (57)."}, "notes": ["The constants are the independent ones, in Voigt's notation, with x along a and y in the plane of a and b.", "The first three moduli are a polycrystal's, as Hill's means of Reuss's and Voigt's bounds, and they give the sound speeds and the Debye temperature. The hydrostatic bulk modulus is a single crystal's, in the limit of zero pressure. The minimum conductivity is Cahill's estimate of what vibrations alone would carry in the same solid fully disordered, at high temperature, and isn't the crystal's.", "An elastically stable crystal can still have unstable vibrations.", "The remaining notes are on the crystal's structure and ground state.", "r²SCAN puts Cu's and Ag's filled d levels too high, so such a compound's gap is typically 0.6 to 1.1 eV too narrow, and can close."], "values": {"bulk_modulus_GPa": 67.7, "shear_modulus_GPa": 34.4, "young_modulus_GPa": 88.2, "poisson_ratio": 0.28, "elastically_stable": true, "elastic_constants_GPa": {"C11": 122, "C12": 40.5, "C13": 48.6, "C22": 123, "C23": 42.8, "C33": 103, "C44": 30.6, "C55": 34.3, "C66": 38.3, "C15": -7.8, "C25": 2.9, "C35": -0.3, "C46": 5.5}, "density_g_per_cm3": 3.78, "hydrostatic_bulk_modulus_GPa": 67.5, "bulk_modulus_bounds_GPa": [67.5, 67.9], "shear_modulus_bounds_GPa": [33.8, 35.0], "universal_anisotropy_index": 0.18, "bulk_over_shear_modulus": 1.97, "young_moduli_along_x_y_z_GPa": [93.1, 99.9, 76.7], "linear_compressibilities_along_x_y_z_per_TPa": [4.41, 4.7, 5.7], "longitudinal_sound_speed_km_per_s": 5.48, "transverse_sound_speed_km_per_s": 3.02, "mean_sound_speed_km_per_s": 3.36, "debye_temperature_K": 356, "minimum_lattice_thermal_conductivity_W_per_m_K": 0.81}, "structure": {"cell": {"a": 6.87, "b": 4.003, "c": 6.863, "beta": 109.38}, "sites": [["Ag", "1a", 0, 0, 0], ["Ca", "1e", 0.5, 0.5, 0], ["Ca", "1g", 0.5, 0, 0.5], ["Y", "1f", 0, 0.5, 0.5], ["S", "2m", 0.2446, 0, 0.7402], ["S", "2n", 0.2463, 0.5, 0.2568]], "relaxed_in": "r²SCAN", "starting_structure": "a calculated one from the Alexandria database"}, "ground_state": {"method": "r²SCAN", "program": "dft", "energy_above_hull_meV_per_atom": 47, "magnetic_order": "none"}, "run_times": {"this_property": ["r²SCAN relaxation in a fixed cell for the elastic constants, 9 runs (8 atoms, 120 k-points): from 6 s (1 step) to 11 s (3 steps) on 16 vCPUs (AMD EPYC), summing to 79 s."]}}